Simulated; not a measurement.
{"formula": "Cs3KS4", "space_group": "Immm", "property": "relaxed structure and formation energy", "method": {"name": "r²SCAN+rVV10", "program": "dft"}, "notes": ["A learned potential took the relaxation's first steps, and DFT finished it. No distortion of lower symmetry was looked for, except any that an order of spins or orbitals brings, so the crystal may be unstable against one.", "The hull is built from a list of measured and predicted phases of these elements, in the same method. Most of those were relaxed by a learned potential and then loosely by DFT, which in a few left the potential's cell as it was.", "A label such as Cs1 counts that element's sites, in the structure's order.", "The formation energy is relative to bcc Cs, bcc K and orthorhombic S₈.", "Our list of phases has no other structure of this formula, so none was compared.", "The gap in r²SCAN+rVV10 is typically 20 to 30% too narrow, by our tests."], "structure": {"cell": {"a": 5.083, "b": 6.14, "c": 18.793}, "sites": [["Cs", "2a", 0, 0, 0], ["Cs", "4j", 0.5, 0, 0.298], ["K", "2c", 0.5, 0.5, 0], ["S", "8l", 0, 0.3281, 0.3774]], "relaxed_in": "r²SCAN+rVV10", "before_relaxation": {"source": "a calculated one from the Alexandria database", "space_group": "Immm", "cell": {"a": 5.259, "b": 6.279, "c": 18.859}, "sites": [["Cs", "2a", 0, 0, 0], ["Cs", "4j", 0.5, 0, 0.2992], ["K", "2c", 0.5, 0.5, 0], ["S", "8l", 0, 0.3311, 0.3769]]}}, "values": {"formation_energy_eV_per_atom": -1.091, "energy_above_hull_meV_per_atom": 59, "cohesive_energy_eV_per_atom": 3.04, "band_gap_eV": 1.62, "gap_is_direct": false, "least_direct_gap_eV": 1.76, "density_g_per_cm3": 3.21, "volume_Å3_per_atom": 36.66, "magnetic_order": "none", "dimensions_of_bonding": 3, "is_polar": false, "nearest_neighbours_Å": {"S–S": 2.11, "K–S": 3.06, "Cs–S": 3.46}, "neighbours": {"Cs1": "8 S at 3.59 Å", "Cs2": "6 S (2 at 3.46 and 4 at 3.57 Å)", "K": "4 S at 3.06 Å [KS₄ square, angles 82 to 98°]", "S": "1 S at 2.11 Å, 1 K at 3.06 Å and 5 Cs (1 at 3.46, 2 at 3.57 and 2 at 3.59 Å)"}, "shortest_distances_of_other_pairs_Å": {"Cs–K": 3.99}, "lowest_mixture_of_other_formulas": [{"formula": "Cs2S2", "space_group": "Pbam", "share_of_atoms": 0.75, "formation_energy_eV_per_atom": -1.16, "structure_is_by_analogy": true}, {"formula": "K2S2", "space_group": "P-62m", "share_of_atoms": 0.25, "formation_energy_eV_per_atom": -1.119, "structure_is_from": "the Materials Project"}], "energy_above_that_mixture_meV_per_atom": 59}, "notes_on_the_results": {"notes": ["The Cs₂S₂ in the mixture lies 13 meV per atom below a measured form, which is in space group Immm (COD 1529661).", "The relaxed crystal is itself among the listed phases, one from Alexandria.", "No moments survive from a start with parallel spins.", "The band gap is indirect, from a point near k = (0.2, 0, 0) to a point near k = (0, 0.5, 0). The least direct gap lies at a point near k = (0, 0.5, 0). Here k is in the reciprocal axes of the conventional cell."], "on_the_method": {"known_error": "On compounds with a large volume per atom in our tests, it missed measured formation enthalpies by 0.06 eV per atom and volumes by 1.7% on average. Its competing phases and elements may have used any of our builds. Put on one zero, their energies agreed within 0.13 meV per atom in nine of ten, but about one magnetic run in fifty ended in another state."}}, "run_times": {"relaxation_and_ground_state": ["The learned potential PET-MAD, first guess at the structure, which DFT may not use (8 atoms): 8 s on 4 vCPUs (AMD EPYC).", "r²SCAN+rVV10 single point (8 atoms, 36 k-points, spin-polarised): 11 s on 4 vCPUs (Intel Xeon 6975P-C).", "r²SCAN+rVV10 relaxation, 2 runs (8 atoms): 8 s (36 k-points, 6 steps) and 14 s (120 k-points, 2 steps) on 4 vCPUs.", "r²SCAN+rVV10 single point with band energies, 2 runs (8 atoms, 36 k-points): 8 s (bands at 63 k-points) and 17 s (bands at 29 k-points) on 4 vCPUs.", "Together these used 4.4 vCPU-minutes."]}}